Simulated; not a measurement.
{"formula": "Sr2Mg3InSn4", "space_group": "P-4m2", "property": "electric field gradients and quadrupole couplings", "method": {"name": "r²SCAN", "program": "dft", "known_error": "In our tests on 74 crystals, 83 quadrupole couplings of various elements lay typically 10% from the measured ones, and within 25% four times in five, though small ones can be far off."}, "notes": ["The gradients are for atoms at rest. Vzz is the tensor's principal value of largest size. A coupling is the size of eQVzz/h, for the isotope's tabulated quadrupole moment Q (Stone, IAEA, INDC(NDS)-0833, 2021). A site's number counts its element's sites in the structure's order.", "Spin–orbit coupling is left out, which can move the gradients at and beside In and Sn. In our tests it moved some heavy elements' by next to nothing, and Bi's in Bi₂Se₃ by over half."], "caution": "Some of these results are doubtful; see the notes after them.", "values": {"sites": {"Sr": {"Vzz_1e21_V_per_m2": -0.88, "asymmetry": 1.0, "isotope": "87Sr", "quadrupole_coupling_size_MHz": 6.47, "highest_NQR_line_MHz": 0.986}, "Mg1": {"Vzz_1e21_V_per_m2": -0.6, "asymmetry": 0.0, "isotope": "25Mg", "quadrupole_coupling_size_MHz": 2.89, "highest_NQR_line_MHz": 0.866}, "Mg2": {"Vzz_1e21_V_per_m2": -0.64, "asymmetry": 0.07, "isotope": "25Mg", "quadrupole_coupling_size_MHz": 3.09, "highest_NQR_line_MHz": 0.926}, "In": {"Vzz_1e21_V_per_m2": -2.95, "asymmetry": 0.0, "Vzz_axis": "along c", "isotope": "115In", "quadrupole_coupling_size_MHz": 55.0, "highest_NQR_line_MHz": 9.17}, "Sn1": {"Vzz_1e21_V_per_m2": -18.7, "asymmetry": 0.0}, "Sn2": {"Vzz_1e21_V_per_m2": -20.5, "asymmetry": 0.0}, "Sn3": {"Vzz_1e21_V_per_m2": 14.0, "asymmetry": 0.5}}}, "structure": {"cell": {"a": 4.906, "c": 11.874}, "sites": [["Sr", "2g", 0, 0.5, 0.2651], ["Mg", "1a", 0, 0, 0], ["Mg", "2g", 0, 0.5, 0.627], ["In", "1b", 0.5, 0.5, 0], ["Sn", "1c", 0.5, 0.5, 0.5], ["Sn", "1d", 0, 0, 0.5], ["Sn", "2g", 0, 0.5, 0.8602]], "relaxed_in": "r²SCAN", "starting_structure": "a calculated one from the Alexandria database"}, "ground_state": {"method": "r²SCAN", "program": "dft", "energy_above_hull_meV_per_atom": 46, "magnetic_order": "none"}, "notes_on_the_results": {"notes": ["By Löwdin's projections, In's p orbital along the axis of Vzz holds 0.72 electrons, and the two across it 0.72 each on average. These counts move charge from anions to cations, so they compare only between sites with like neighbours, and to about 0.03 electron. In our tests an imbalance of under 0.2 electron followed the gradient poorly.", "At Sr, Mg1, Mg2, Sn1, Sn2 and Sn3, a coarser mesh of k-points may change the gradient by up to a quarter, or by 0.04 × 10²¹ V/m² where it is small.", "Where the asymmetry is near 1, Vzz's sign and axis say little."]}, "run_times": {"this_property": ["r²SCAN single point with electric field gradients, 2 runs (10 atoms): 15 s (648 k-points) and 23 s (1,440 k-points) on 16 vCPUs (AMD EPYC).", "r²SCAN single point (10 atoms, 294 k-points): 32 s on 4 vCPUs (AMD EPYC).", "Together these used 12 vCPU-minutes."]}}